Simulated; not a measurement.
{"series": "Ions by the loss of Br from MoBrₙ, in the gas", "what_changes": "the number of Br ligands, n", "about": "These values are gathered from the members' own records, and the series may have further members that aren't given here. A pair of members is compared in the methods that have both. The methods disagree on it if two put it in opposite orders, each by more than any stated margin, and it's otherwise too close to tell if one is within that margin. Signs are counted likewise. A percentage is null where the mean size is within the margin. Agreement between methods doesn't show that they're right.", "quantities": [{"quantity": "the threshold at 0 K of dissociative attachment, with the electron on what is lost, in eV", "methods_and_checks": ["A threshold is the least energy that an electron has to bring for the parts at rest, with no barrier or resonance calculated, and a negative one means that the step gives out energy. Single points in PySCF, in a triple-zeta basis with diffuse functions (quadruple zeta for CCSD(T)), on ωB97X-D3(BJ) structures, with a shared spin–orbit shift and, unless the value is vertical, zero-point energy. A member may never have been made. Each ion has the lowest form that any start reached. Other isomers weren't searched for, and may lie lower. Thresholds of attachment aren't checked against measurements."], "members": [{"member": "e⁻ + MoBr → Mo + Br⁻", "ωB97M-V": -0.02, "PBE0-D3(BJ)": -0.06, "r²SCAN-D4": -0.11, "B2GP-PLYP-D3(BJ)": 0.08, "CCSD(T)": -0.1}, {"member": "e⁻ + MoBr2 → MoBr + Br⁻", "ωB97M-V": -0.01, "PBE0-D3(BJ)": 0.02, "r²SCAN-D4": 0.04, "B2GP-PLYP-D3(BJ)": 0.12, "CCSD(T)": 0.02}, {"member": "e⁻ + MoBr3 → MoBr2 + Br⁻", "ωB97M-V": -0.04, "PBE0-D3(BJ)": 0.06, "r²SCAN-D4": 0.1, "B2GP-PLYP-D3(BJ)": 0.19, "CCSD(T)": 0.02}, {"member": "e⁻ + MoBr4 → MoBr3 + Br⁻", "ωB97M-V": -0.58, "PBE0-D3(BJ)": -0.37, "r²SCAN-D4": -0.2, "B2GP-PLYP-D3(BJ)": -0.17, "CCSD(T)": -0.45}, {"member": "e⁻ + MoBr5 → MoBr4 + Br⁻", "ωB97M-V": -2.27, "PBE0-D3(BJ)": -2.0, "r²SCAN-D4": -1.91, "B2GP-PLYP-D3(BJ)": -1.68, "CCSD(T)": -2.0}], "agreement": {"margin": 0.05, "all methods": {"on_each_member's_sign": {"agree": 2, "disagree": 1, "too_close_to_tell": 2}, "on_each_pair's_order": {"agree": 7, "disagree": 0, "too_close_to_tell": 3}}, "PBE0-D3(BJ) against ωB97M-V": {"on_each_member's_sign": {"agree": 2, "disagree": 0, "too_close_to_tell": 3}, "on_each_pair's_order": {"agree": 7, "disagree": 0, "too_close_to_tell": 3}, "mean_difference": 0.114, "mean_absolute_difference_as_percent_of_the_mean_size": 22.3, "mean_absolute_difference_in_changes_between_members_as_percent_of_their_mean_size": 15.7}, "r²SCAN-D4 against ωB97M-V": {"on_each_member's_sign": {"agree": 2, "disagree": 0, "too_close_to_tell": 3}, "on_each_pair's_order": {"agree": 7, "disagree": 0, "too_close_to_tell": 3}, "mean_difference": 0.168, "mean_absolute_difference_as_percent_of_the_mean_size": 34.9, "mean_absolute_difference_in_changes_between_members_as_percent_of_their_mean_size": 24.6}, "B2GP-PLYP-D3(BJ) against ωB97M-V": {"on_each_member's_sign": {"agree": 2, "disagree": 0, "too_close_to_tell": 3}, "on_each_pair's_order": {"agree": 7, "disagree": 0, "too_close_to_tell": 3}, "mean_difference": 0.292, "mean_absolute_difference_as_percent_of_the_mean_size": 50.0, "mean_absolute_difference_in_changes_between_members_as_percent_of_their_mean_size": 24.8}, "CCSD(T) against ωB97M-V": {"on_each_member's_sign": {"agree": 2, "disagree": 0, "too_close_to_tell": 3}, "on_each_pair's_order": {"agree": 7, "disagree": 0, "too_close_to_tell": 3}, "mean_difference": 0.082, "mean_absolute_difference_as_percent_of_the_mean_size": 19.5, "mean_absolute_difference_in_changes_between_members_as_percent_of_their_mean_size": 15.7}}}, {"quantity": "the threshold at 0 K of dissociative ionisation, in eV", "methods_and_checks": ["A threshold is the least energy that an electron has to bring for the parts at rest, with no barrier or resonance calculated, and a negative one means that the step gives out energy. Single points in PySCF, in a triple-zeta basis with diffuse functions (quadruple zeta for CCSD(T)), on ωB97X-D3(BJ) structures, with a shared spin–orbit shift and, unless the value is vertical, zero-point energy. A member may never have been made. Each ion has the lowest form that any start reached. Other isomers weren't searched for, and may lie lower. The check that follows covers only the members that are marked as within it. On 16 measured thresholds of dissociative ionisation (of halomethanes, three hydrides and three carbonyls), ωB97M-V is off by a mean of 0.25 eV (2.1%), which passes the limit of 3% that was set beforehand, as do its trends."], "members": [{"member": "e⁻ + MoBr → Mo⁺ + Br + 2 e⁻", "note": "The spin–orbit shift, which is only rough for a transition metal's ions, is 0.15 eV for this value.", "ωB97M-V": 10.12, "PBE0-D3(BJ)": 10.4, "r²SCAN-D4": 10.69, "B2GP-PLYP-D3(BJ)": 10.29, "CCSD(T)": 10.24}, {"member": "e⁻ + MoBr2 → MoBr⁺ + Br + 2 e⁻", "ωB97M-V": 11.17, "PBE0-D3(BJ)": 11.37, "r²SCAN-D4": 11.6, "B2GP-PLYP-D3(BJ)": 11.34, "CCSD(T)": 11.38}, {"member": "e⁻ + MoBr3 → MoBr2⁺ + Br + 2 e⁻", "ωB97M-V": 11.73, "PBE0-D3(BJ)": 11.75, "r²SCAN-D4": 11.73, "B2GP-PLYP-D3(BJ)": 11.74, "CCSD(T)": 11.71}, {"member": "e⁻ + MoBr4 → MoBr3⁺ + Br + 2 e⁻", "ωB97M-V": 11.48, "PBE0-D3(BJ)": 11.53, "r²SCAN-D4": 11.56, "B2GP-PLYP-D3(BJ)": 11.51, "CCSD(T)": 11.45}, {"member": "e⁻ + MoBr5 → MoBr4⁺ + Br + 2 e⁻", "ωB97M-V": 9.6, "PBE0-D3(BJ)": 9.67, "r²SCAN-D4": 9.65, "B2GP-PLYP-D3(BJ)": 9.65, "CCSD(T)": 9.64}], "agreement": {"margin": 0.05, "all methods": {"on_each_member's_sign": {"agree": 5, "disagree": 0}, "on_each_pair's_order": {"agree": 9, "disagree": 0, "too_close_to_tell": 1}}, "PBE0-D3(BJ) against ωB97M-V": {"on_each_member's_sign": {"agree": 5, "disagree": 0}, "on_each_pair's_order": {"agree": 10, "disagree": 0}, "mean_difference": 0.124, "mean_absolute_difference_as_percent_of_the_mean_size": 1.1, "mean_absolute_difference_in_changes_between_members_as_percent_of_their_mean_size": 11.9}, "r²SCAN-D4 against ωB97M-V": {"on_each_member's_sign": {"agree": 5, "disagree": 0}, "on_each_pair's_order": {"agree": 9, "disagree": 0, "too_close_to_tell": 1}, "mean_difference": 0.226, "mean_absolute_difference_as_percent_of_the_mean_size": 2.1, "mean_absolute_difference_in_changes_between_members_as_percent_of_their_mean_size": 27.0}, "B2GP-PLYP-D3(BJ) against ωB97M-V": {"on_each_member's_sign": {"agree": 5, "disagree": 0}, "on_each_pair's_order": {"agree": 10, "disagree": 0}, "mean_difference": 0.086, "mean_absolute_difference_as_percent_of_the_mean_size": 0.8, "mean_absolute_difference_in_changes_between_members_as_percent_of_their_mean_size": 8.2}, "CCSD(T) against ωB97M-V": {"on_each_member's_sign": {"agree": 5, "disagree": 0}, "on_each_pair's_order": {"agree": 10, "disagree": 0}, "mean_difference": 0.064, "mean_absolute_difference_as_percent_of_the_mean_size": 0.8, "mean_absolute_difference_in_changes_between_members_as_percent_of_their_mean_size": 11.0}}}, {"quantity": "the threshold at 0 K of dissociative attachment, with the electron on what remains, in eV", "methods_and_checks": ["A threshold is the least energy that an electron has to bring for the parts at rest, with no barrier or resonance calculated, and a negative one means that the step gives out energy. Single points in PySCF, in a triple-zeta basis with diffuse functions (quadruple zeta for CCSD(T)), on ωB97X-D3(BJ) structures, with a shared spin–orbit shift and, unless the value is vertical, zero-point energy. A member may never have been made. Each ion has the lowest form that any start reached. Other isomers weren't searched for, and may lie lower. Thresholds of attachment aren't checked against measurements."], "members": [{"member": "e⁻ + MoBr → Mo⁻ + Br", "note": "The spin–orbit shift, which is only rough for a transition metal's ions, is 0.15 eV for this value.", "ωB97M-V": 2.59, "PBE0-D3(BJ)": 2.85, "r²SCAN-D4": 2.89, "B2GP-PLYP-D3(BJ)": 2.75, "CCSD(T)": 2.46}, {"member": "e⁻ + MoBr2 → MoBr⁻ + Br", "ωB97M-V": 1.98, "PBE0-D3(BJ)": 2.02, "r²SCAN-D4": 2.06, "B2GP-PLYP-D3(BJ)": 2.16, "CCSD(T)": 1.92}, {"member": "e⁻ + MoBr3 → MoBr2⁻ + Br", "ωB97M-V": 0.6, "PBE0-D3(BJ)": 0.74, "r²SCAN-D4": 0.89, "B2GP-PLYP-D3(BJ)": 0.86, "CCSD(T)": 0.6}, {"member": "e⁻ + MoBr4 → MoBr3⁻ + Br", "note": "CCSD(T) is unsure, since its triples move it by 0.67 eV for this value.", "ωB97M-V": -0.14, "PBE0-D3(BJ)": 0.26, "r²SCAN-D4": 0.59, "B2GP-PLYP-D3(BJ)": 0.48, "CCSD(T)": 0.07}, {"member": "e⁻ + MoBr5 → MoBr4⁻ + Br", "note": "ωB97M-V is 0.44 eV from CCSD(T) for this value, so the main value is unsure. CCSD(T) is unsure, since its triples move it by 0.91 eV for this value.", "ωB97M-V": -2.1, "PBE0-D3(BJ)": -1.54, "r²SCAN-D4": -1.2, "B2GP-PLYP-D3(BJ)": -1.11, "CCSD(T)": -1.66}], "agreement": {"margin": 0.05, "all methods": {"on_each_member's_sign": {"agree": 4, "disagree": 1}, "on_each_pair's_order": {"agree": 10, "disagree": 0}}, "PBE0-D3(BJ) against ωB97M-V": {"on_each_member's_sign": {"agree": 4, "disagree": 1}, "on_each_pair's_order": {"agree": 10, "disagree": 0}, "mean_difference": 0.28, "mean_absolute_difference_as_percent_of_the_mean_size": 18.9, "mean_absolute_difference_in_changes_between_members_as_percent_of_their_mean_size": 11.3}, "r²SCAN-D4 against ωB97M-V": {"on_each_member's_sign": {"agree": 4, "disagree": 1}, "on_each_pair's_order": {"agree": 10, "disagree": 0}, "mean_difference": 0.46, "mean_absolute_difference_as_percent_of_the_mean_size": 31.0, "mean_absolute_difference_in_changes_between_members_as_percent_of_their_mean_size": 18.1}, "B2GP-PLYP-D3(BJ) against ωB97M-V": {"on_each_member's_sign": {"agree": 4, "disagree": 1}, "on_each_pair's_order": {"agree": 10, "disagree": 0}, "mean_difference": 0.442, "mean_absolute_difference_as_percent_of_the_mean_size": 29.8, "mean_absolute_difference_in_changes_between_members_as_percent_of_their_mean_size": 18.3}, "CCSD(T) against ωB97M-V": {"on_each_member's_sign": {"agree": 4, "disagree": 1}, "on_each_pair's_order": {"agree": 10, "disagree": 0}, "mean_difference": 0.092, "mean_absolute_difference_as_percent_of_the_mean_size": 11.3, "mean_absolute_difference_in_changes_between_members_as_percent_of_their_mean_size": 12.3}}}]}